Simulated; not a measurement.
{"subject": "Diffusion of one Rh adatom at a B step (with a triangular microfacet), with W in every second site of its edge, of Rh(111)", "series": ["Rh adatoms at a B step (with a triangular microfacet) of Rh(111), with a solute in its edge, in which the solute changes"], "substrate": "The cell has Rh₉₄W₂ and one adatom, in 10.69 × 12.54 Å at 90°, and is 24.7 Å high. It was cut from the fcc crystal (a = 3.780 Å in PBEsol), with close-packed rows along x, and its lowest 48 atoms are held. The slab is the vicinal (3 3 2) face, whose straight steps have no kinks and lie only five or six rows apart. The added element's arrangement is a chosen model, and wasn't compared with others, such as mixed, clustered or misfitted ones. The clean slab was relaxed in each semilocal method, also from one random shake, which found nothing lower by over 0.02 eV. No other reconstruction was tried, whatever the real face does.", "method": {"PBEsol": "Plane-wave PAW in the DFT code, with a cutoff of 420 eV (the middle of a smooth one), 3 × 3 k-points centred on Γ, Gaussian smearing of 0.15 eV extrapolated to zero, and a dipole correction. Sites and saddles were run without spin, unless a test of each found a lower magnetic state. Each site and saddle is converged to 0.03 eV/Å on DFT's own forces, and each saddle's DFT curvature along its path is negative or nearly zero, unless a doubt says otherwise. Forces had an SCF tolerance of 1e-6 eV an atom, which is looser than the default. Each energy had the default, and the program's search for lower electronic states. In a magnetic slab that search keeps the order of the slab's moments.", "r²SCAN+rVV10": "Converged in the same way at its own lattice constant (+0.2%), with a cutoff of 450 eV. Its points began at PBEsol's, and it had no search of its own for other sites or paths.", "RPBE": "Converged in the same way at its own lattice constant (+1.9%), with a cutoff of 420 eV. Its points began at PBEsol's, and it had no search of its own for other sites or paths.", "search": "The learned potential PET-MAD-S v1.6.0, corrected to this case's 40 PBEsol points, proposed the structures. From 26 unlike places it found 9 sites and traced 6 paths between sites, and 6 exchanges with one surface atom, of which DFT followed the lowest if it came within about 0.6 eV of the hops. Every energy here is DFT's, but which sites a saddle joins, and the stability of each point in other directions, rest on that corrected potential.", "left_out": "The energies have no zero-point or thermal part, and no spin–orbit coupling. The cell is neutral, and the surface has no defects but those named."}, "known_errors": ["Against 5 measured barriers along steps, r²SCAN+rVV10's median error is 35% (0.27 eV), and against 10 measured Ehrlich–Schwoebel barriers it is 0.15 eV (120% of their mean size), with 0.68 eV the worst. PBEsol's are 39% and 136%, and RPBE's 30% and 98%. Always guessing the median measured value would err by 18% and 0.05 eV (44%), so both miss our marks. It was noticed afterwards that one measured descent probably counts from a trap at the step's brink. Counted so, r²SCAN+rVV10's median error falls to 0.10 eV (85%), which still misses. Real steps have kinks, at which descent can be easier. On flat faces, mostly of metals, r²SCAN+rVV10's barriers have a median error of 26% against 87 measurements, which misses our mark of 20%.", "Against 26 measured adsorption energies of metal atoms, nearly all on metals, r²SCAN+rVV10's median error is 26% (0.53 eV; always guessing the measured median gives 15%), and it binds too strongly in 21. That misses our mark of 10%.", "A harder search from other starts, begun on another potential, was made for 7 random cases of this sort (1 slower one had not ended, and may do worse). It changed none of 27 barriers by over 0.03 eV, and 1 more had a value in only one of the searches. Rearranged structures are only met by chance, and it met one over 0.1 eV below the usual search's lowest in none of those cases.", "In 4 random cases at steps, one more layer with a finer k-mesh and more vacuum changed barriers by a mean of 0.02 eV (4% of their mean size) and at most 0.05 eV, and adsorption energies by a mean of 0.01 eV (1% or less of their mean size) and at most 0.01 eV. It changed one case's Ehrlich–Schwoebel barriers by more, from +0.09 to -0.06 eV by a hop, and from -0.07 to -0.16 by exchange. Wider terraces weren't tried. "], "meanings": "An adsorption energy is from the clean slab and the free atom, and is negative where the atom binds. The terrace's hop runs along the step, between the first and second rows behind the edge's own. A barrier for descending counts from the lowest site at the brink, or from the terrace's if the brink has none. An Ehrlich–Schwoebel barrier is the descent's saddle less that of the terrace's hop. In an exchange the adatom takes the place of an atom of the edge, and pushes it out to the step's foot. Exchange on the terrace and along the foot isn't covered, though on some (100) faces it is the terrace's easier move.", "doubts": ["Some of these results are doubtful; see the notes after them."], "energies_eV": {"barrier for hopping along the step's foot": {"PBEsol": 1.08, "r²SCAN+rVV10": 1.071, "RPBE": 1.044}, "barrier for descending by a hop": {"PBEsol": 0.353, "r²SCAN+rVV10": 0.297, "RPBE": 0.258}, "Ehrlich–Schwoebel barrier, by a hop": {"PBEsol": -0.59, "r²SCAN+rVV10": -0.576, "RPBE": -0.723}, "barrier for descending by exchange": {"PBEsol": 0.51, "r²SCAN+rVV10": 0.511, "RPBE": 0.641}, "Ehrlich–Schwoebel barrier, by exchange": {"PBEsol": -0.433, "r²SCAN+rVV10": -0.362, "RPBE": -0.34}, "energy at the step's foot, from the terrace": {"PBEsol": -1.376}, "adsorption energy at the step's foot": {"PBEsol": -6.472, "r²SCAN+rVV10": -5.649, "RPBE": -4.95}}, "agreement_between_methods": ["The barrier for hopping along the step's foot spans 0.036 eV among these 3 methods, or 3% of their mean size.", "The adsorption energy at the step's foot spans 1.522 eV among these 3 methods, or 27% of their mean size.", "Of descent by a hop and descent by exchange, descent by a hop is lower in PBEsol, r²SCAN+rVV10 and RPBE.", "They agree on the sign of each energy that more than one of them gives."], "rates_per_second": {"about": "At 25, 100, 250 and 400 °C, for crossing one copy of that saddle from the site that its barrier counts from, by transition-state theory with no tunnelling or recrossing. Every method takes PBEsol's prefactors, which treat the adatom alone, on a held slab, as a quantum harmonic oscillator. The prefactors haven't been checked against measurements, and an error of 0.1 eV in a barrier changes a rate 49-fold at 25 °C and 5.6-fold at 400 °C.", "hopping on the terrace": {"prefactor": "2.5e12, 2.5e12, 2.5e12, 2.5e12 (from vibrations of 3.0, 3.0 and 5.9 THz at the site, and 3.5 and 5.9 THz across the saddle)", "PBEsol": "1.6e7, 1.8e8, 2.7e9, 1.2e10", "r²SCAN+rVV10": "7.6e7, 6.2e8, 6.7e9, 2.5e10", "RPBE": "4.4e7, 4.0e8, 4.9e9, 2.0e10", "fastest_over_slowest": "4.7, 3.5, 2.4, 2"}, "hopping along the step's foot": {"prefactor": "2.2e12, 2.2e12, 2.2e12, 2.2e12 (from vibrations of 2.7, 3.5 and 5.9 THz at the site, and 5.0 and 5.1 THz across the saddle)", "PBEsol": "1.2e-6, 5.6e-3, 8.5e1, 1.8e4", "r²SCAN+rVV10": "1.7e-6, 7.4e-3, 1.0e2, 2.1e4", "RPBE": "4.9e-6, 1.7e-2, 1.9e2, 3.3e4", "fastest_over_slowest": "4.1, 3.1, 2.2, 1.9"}, "descending by a hop": {"prefactor": "1.9e12, 1.9e12, 1.9e12, 1.9e12 (from vibrations of 2.1, 3.2 and 6.8 THz at the site, and 3.6 and 6.8 THz across the saddle)", "PBEsol": "2.0e6, 3.2e7, 7.5e8, 4.3e9", "r²SCAN+rVV10": "1.8e7, 1.8e8, 2.6e9, 1.1e10", "RPBE": "8.3e7, 6.2e8, 6.2e9, 2.2e10", "fastest_over_slowest": "40, 19, 8.2, 5.1"}, "descending by exchange": {"prefactor": "2.5e12, 2.5e12, 2.5e12, 2.5e12 (assumed to be that for hopping on the terrace, so these rates may be tenfold off or more)", "PBEsol": "6.0e3, 3.2e5, 3.0e7, 3.8e8", "r²SCAN+rVV10": "5.7e3, 3.1e5, 3.0e7, 3.7e8", "RPBE": "3.6e1, 5.5e3, 1.7e6, 3.9e7", "fastest_over_slowest": "1.6e2, 59, 18, 9.6"}}, "sites_and_saddles_in_PBEsol": {"terrace site": {"nearest_neighbours_A": "1 Rh at 2.43, 2 Rh at 2.45", "distance_beyond_the_edge's_row_A": -3.06, "height_over_the_edge's_row_A": 1.89, "most_displaced_atom_of_the_slab": "Rh, by 0.10 Å", "adatom's_Bader_charge_e": -0.02, "adatom's_Hirshfeld_moment_muB": 0.0, "change_in_the_work_function_eV": -0.29, "atoms_around_the_adatom_A": "Rh 0.00 0.00 0.00; Rh 0.00 -1.25 -2.08; Rh -1.40 1.17 -1.64; Rh 1.40 1.17 -1.64; Rh -2.69 -1.13 -2.12; Rh 2.69 -1.13 -2.12; Rh 0.00 3.37 -1.31"}, "saddle on the terrace": {"nearest_neighbours_A": "1 Rh at 2.38, 1 Rh at 2.40", "distance_beyond_the_edge's_row_A": -3.41, "height_over_the_edge's_row_A": 1.9, "most_displaced_atom_of_the_slab": "Rh, by 0.12 Å", "adatom's_Bader_charge_e": -0.01, "adatom's_Hirshfeld_moment_muB": 0.0, "change_in_the_work_function_eV": -0.29, "adatom's_rough_share_of_the_motion_along_the_path": 0.95, "atoms_around_the_adatom_A": "Rh 0.00 0.00 0.00; Rh -0.69 -0.85 -2.11; Rh 0.76 1.59 -1.62; Rh -1.91 1.46 -1.58; Rh 2.02 -0.82 -2.01; W -0.62 3.67 -1.41; Rh -3.32 -0.84 -2.07; Rh 0.72 -3.08 -2.47; Rh 3.41 1.49 -1.65; Rh 0.72 0.33 -4.07"}, "site at the brink": {"energy_over_the_terrace_site_eV": -0.636, "nearest_neighbours_A": "1 W at 2.28, 1 Rh at 2.53", "distance_beyond_the_edge's_row_A": -0.35, "height_over_the_edge's_row_A": 1.88, "most_displaced_atom_of_the_slab": "Rh, by 0.14 Å", "adatom's_Bader_charge_e": -0.25, "adatom's_Hirshfeld_moment_muB": 0.0, "change_in_the_work_function_eV": -0.24, "atoms_around_the_adatom_A": "Rh 0.00 0.00 0.00; W -1.20 0.62 -1.84; Rh 1.69 0.68 -1.75; Rh 0.24 -1.56 -2.14; Rh -2.45 -1.54 -2.16; Rh 2.91 -1.57 -2.16; Rh 0.21 1.91 -3.63"}, "saddle of the descent by a hop": {"energy_over_the_terrace_site_eV": -0.283, "nearest_neighbours_A": "1 W at 2.24, 1 Rh at 2.46", "distance_beyond_the_edge's_row_A": 1.05, "height_over_the_edge's_row_A": 1.48, "most_displaced_atom_of_the_slab": "Rh, by 0.15 Å", "adatom's_Bader_charge_e": -0.25, "adatom's_Hirshfeld_moment_muB": 0.0, "change_in_the_work_function_eV": -0.19, "adatom's_rough_share_of_the_motion_along_the_path": 0.99, "atoms_around_the_adatom_A": "Rh 0.00 0.00 0.00; W -1.24 -0.79 -1.70; Rh 1.69 -0.76 -1.62; Rh 0.20 0.46 -3.48; Rh 0.21 -2.95 -2.01; Rh -3.82 -0.77 -1.65"}, "saddle of the descent by exchange": {"energy_over_the_terrace_site_eV": -0.126, "nearest_neighbours_A": "1 W at 2.29", "distance_beyond_the_edge's_row_A": -0.59, "height_over_the_edge's_row_A": 1.34, "most_displaced_atom_of_the_slab": "W, by 1.06 Å, with its neighbours 1 Rh at 2.29, 2 Rh at 2.37 Å", "adatom's_Bader_charge_e": -0.26, "adatom's_Hirshfeld_moment_muB": 0.0, "change_in_the_work_function_eV": -0.12, "adatom's_rough_share_of_the_motion_along_the_path": 0.27, "atoms_around_the_adatom_A": "Rh 0.00 0.00 0.00; W 0.00 1.82 -1.39; Rh -1.38 -1.47 -1.59; Rh 1.38 -1.47 -1.59; Rh -2.59 0.81 -1.21; Rh 2.59 0.81 -1.21; Rh 0.00 -0.21 -3.47; Rh -1.45 2.03 -3.25; Rh 1.45 2.03 -3.25; Rh 0.00 -3.68 -2.01"}, "site at the step's foot": {"energy_over_the_terrace_site_eV": -1.376, "nearest_neighbours_A": "1 W at 2.39, 1 Rh at 2.55, 1 Rh at 2.64, 1 Rh at 2.65", "distance_beyond_the_edge's_row_A": 2.15, "height_over_the_edge's_row_A": 0.04, "most_displaced_atom_of_the_slab": "W, by 0.14 Å", "adatom's_Bader_charge_e": -0.2, "adatom's_Hirshfeld_moment_muB": 0.0, "change_in_the_work_function_eV": -0.04, "atoms_around_the_adatom_A": "Rh 0.00 0.00 0.00; W -1.14 -2.03 -0.52; Rh 0.24 -0.89 -2.38; Rh -1.11 1.40 -1.94; Rh 1.64 -2.04 -0.41; Rh 1.57 1.40 -1.97; Rh -2.45 -0.87 -2.31; Rh 2.93 -0.85 -2.30; Rh 0.23 3.67 -1.59"}, "saddle along the step's foot": {"energy_over_the_terrace_site_eV": -0.295, "nearest_neighbours_A": "1 Rh at 2.39, 1 Rh at 2.41, 2 Rh at 2.72", "distance_beyond_the_edge's_row_A": 2.27, "height_over_the_edge's_row_A": -0.07, "most_displaced_atom_of_the_slab": "Rh, by 0.14 Å", "adatom's_Bader_charge_e": -0.02, "adatom's_Hirshfeld_moment_muB": 0.0, "change_in_the_work_function_eV": -0.07, "adatom's_rough_share_of_the_motion_along_the_path": 0.94, "atoms_around_the_adatom_A": "Rh 0.00 0.00 0.00; Rh 0.00 1.35 -1.98; Rh 0.00 -2.39 -0.29; Rh -1.33 -1.01 -2.15; Rh 1.33 -1.01 -2.15; Rh -2.67 1.29 -1.89; Rh 2.67 1.29 -1.89; W -2.67 -2.30 -0.43; W 2.67 -2.30 -0.43; Rh -1.35 3.54 -1.52; Rh 1.35 3.54 -1.52"}}, "clean_surface": {"work_function_eV": {"PBEsol": 4.98, "r²SCAN+rVV10": 4.94, "RPBE": 4.7}, "largest_Hirshfeld_moment_of_an_atom_muB": {"PBEsol": 0.0, "r²SCAN+rVV10": 0.75, "RPBE": 0.0}}, "free_atom": {"moment_muB": {"PBEsol": 3.0, "r²SCAN+rVV10": 3.0, "RPBE": 3.0}}, "notes_on_the_results": {"doubts": ["The clean slab is magnetic in r²SCAN+rVV10 (up to 0.75 μB on an atom), but not in PBEsol and RPBE. That magnetism may be an error of the functional, which its values then carry."]}, "run_times": ["r²SCAN+rVV10 relaxation of a bulk metal in the DFT code (1 atoms): 9 s on 8 vCPUs (AMD EPYC).", "r²SCAN+rVV10 relaxation of a clean slab (96 atoms): 5,289 s on 16 vCPUs (AMD EPYC).", "PBEsol relaxation of a bulk metal in the DFT code (1 atoms): 8 s on 8 vCPUs (AMD EPYC).", "PBEsol relaxation of a clean slab, 2 runs (96 atoms): 189 to 683 s each on 16 vCPUs (Intel Xeon).", "search for sites and paths on the learned potential PET-MAD-S v1.6.0 (97 atoms): 749 s on 8 vCPUs (AMD EPYC).", "PBEsol single points that steer the search in the DFT code, 10 runs (97 atoms): 53 to 878 s each on 16 vCPUs (AMD EPYC, Intel Xeon).", "search for sites and paths on the learned potential PET-MAD-S v1.6.0, corrected to the DFT points so far, 4 runs (97 atoms): 329 to 451 s each on 8 vCPUs (AMD EPYC, Intel Xeon).", "PBEsol points that settle a minimum, and its search for lower states, in the DFT code, 4 runs (97 atoms): 537 to 1,277 s each on 16 vCPUs (AMD EPYC, Intel Xeon).", "PBEsol points that settle a saddle, and its search for lower states, in the DFT code, 5 runs (97 atoms): 558 to 1,096 s each on 16 vCPUs (AMD EPYC, Intel Xeon).", "PBEsol single point of a clean slab, with the search for lower states, in the DFT code (96 atoms): 482 s on 16 vCPUs (AMD EPYC).", "PBEsol states of a free atom in the DFT code (1 atoms): 15 s on 8 vCPUs (AMD EPYC).", "PBEsol single points for the adatom's vibrations in the DFT code, 6 runs (97 atoms): 284 to 421 s each on 16 vCPUs (AMD EPYC, Intel Xeon).", "r²SCAN+rVV10 single point of a clean slab, with the search for lower states, in the DFT code (96 atoms): 4,877 s on 16 vCPUs (Intel Xeon).", "r²SCAN+rVV10 states of a free atom in the DFT code (1 atoms): 35 s on 8 vCPUs (AMD EPYC).", "r²SCAN+rVV10 points that settle a minimum, and its search for lower states, in the DFT code, 3 runs (97 atoms): 643 to 831 s each on 32 vCPUs (AMD EPYC).", "r²SCAN+rVV10 points that settle a saddle, and its search for lower states, in the DFT code, 5 runs (97 atoms): 811 to 2,624 s each on 32 vCPUs (AMD EPYC, Intel Xeon).", "RPBE relaxation of a bulk metal in the DFT code (1 atoms): 8 s on 8 vCPUs (AMD EPYC).", "RPBE relaxation of a clean slab, 2 runs (96 atoms): 356 to 2,607 s each on 16 vCPUs (Intel Xeon).", "RPBE single point of a clean slab, with the search for lower states, in the DFT code (96 atoms): 658 s on 16 vCPUs (AMD EPYC).", "RPBE states of a free atom in the DFT code (1 atoms): 13 s on 8 vCPUs (AMD EPYC).", "RPBE points that settle a minimum, and its search for lower states, in the DFT code, 3 runs (97 atoms): 844 to 1,276 s each on 16 vCPUs (Intel Xeon, Intel Xeon 6975P-C).", "RPBE points that settle a saddle, and its search for lower states, in the DFT code, 5 runs (97 atoms): 1,127 to 1,980 s each on 16 vCPUs (Intel Xeon, Intel Xeon 6975P-C)."]}